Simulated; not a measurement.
{"formula": "Ta3N5", "space_group": "Cmcm", "property": "band gap", "method": {"name": "HSE06, without phonons or spin–orbit coupling, but for the values that name the coupling", "program": "dft", "known_error": "In our tests on 150 semiconductors to which it gave 1 to 4 eV, HSE06 missed the measured gap by 0.3 eV on average, and was up to about 1 eV too narrow in ionic ones."}, "notes": ["HSE06's band edges were sought on its k-mesh, at points where the ground state's bands lie at or near their edges, and where its own levels pointed to a narrower gap. So a place that symmetry doesn't fix is usually taken from those bands, and is only rough.", "The change that spin–orbit coupling makes to the gap is from HSE06 made self-consistent with it.", "Coordinates of k are in the reciprocal axes of the conventional cell."], "values": {"band_gap_eV": 2.26, "gap_type": "indirect", "valence_top_at": "near k = (0.29, 0, 0)", "conduction_bottom_at": "zone-boundary point k = (0, 1, 0)", "least_direct_gap_eV": 2.48, "least_direct_gap_at": "near k = (0, 0.5, 0)", "band_gap_with_spin_orbit_eV": 2.28, "least_direct_gap_with_spin_orbit_eV": 2.48}, "structure": {"cell": {"a": 3.873, "b": 10.261, "c": 10.296}, "sites": [["Ta", "4c", 0, 0.1968, 0.25], ["Ta", "8f", 0, 0.1333, 0.56], ["N", "4c", 0, 0.763, 0.25], ["N", "8f", 0, 0.047, 0.1188], ["N", "8f", 0, 0.3079, 0.0741]], "relaxed_in": "r²SCAN", "starting_structure": "a measured one from the Crystallography Open Database"}, "ground_state": {"method": "r²SCAN", "program": "dft", "energy_above_hull_meV_per_atom": 0, "band_gap_eV": 1.6, "band_gap_with_spin_orbit_eV": 1.61, "magnetic_order": "none"}, "run_times": {"this_property": ["HSE06 single point with band energies, 2 runs (16 atoms): 19 s (24 k-points, bands at 2 k-points) and 86 s (81 k-points, bands at 7 k-points) on 16 vCPUs (AMD EPYC).", "HSE06+SOC single point with band energies (16 atoms, 24 k-points, bands at 2 k-points): 2.2 min on 16 vCPUs (AMD EPYC).", "Together these used 63 vCPU-minutes."]}}